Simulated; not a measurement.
{"formula": "Ti3Fe", "space_group": "Cmcm", "property": "Bader charges", "method": {"name": "r²SCAN, with Bader's analysis of the density", "program": "our DFT code", "known_error": "In our tests on over 100 crystals, our DFT code's and VASP's mean charges of an element differed by 0.01 e in the median, and by about 0.3 e at most, in perchlorates, where our DFT code's match a calculation with all the electrons."}, "notes": ["A Bader charge is not an oxidation state: in a salt it's usually smaller, and in an alloy it also counts how the atoms share the space.", "Our own script averages the atoms' charges, and gives any maximum of the density on a bond between two like atoms of a non-metal or metalloid to those atoms.", "Electrons between the atoms, as in an electride, count as an atom's unless the density has a maximum there.", "The remaining notes are on the crystal's structure and ground state.", "r²SCAN puts the magnetic metals Cr, Fe and Co too low in energy beside many of their compounds, so one that has been made can seem unstable, most of all where that element is among its competing phases.", "r²SCAN can give a metal moments that are too large, or that the real one lacks, and can choose the wrong order."], "structure": {"cell": {"a": 3.013, "b": 10.16, "c": 8.173}, "sites": [["Ti", "4c", 0, 0.0645, 0.25], ["Ti", "8f", 0, 0.366, 0.0583], ["Fe", "4c", 0, 0.7602, 0.25]], "relaxed_in": "r²SCAN", "starting_structure": "a calculated one from the Alexandria database"}, "values": {"mean_charges_e": {"Ti": 0.71, "Fe": -2.13}, "mean_basin_volumes_Å3": {"Ti": 13.9, "Fe": 20.9}}, "ground_state": {"method": "r²SCAN", "program": "our DFT code", "energy_above_hull_meV_per_atom": 98, "magnetic_order": "antiferromagnetic"}, "notes_on_the_results": {"notes": ["The remaining notes are on the crystal's structure and ground state.", "Another structure of this formula, one from Alexandria in space group Immm, lies 62 meV per atom below the crystal."]}, "run_times": {"this_property": ["Our DFT code, r²SCAN single point with Bader charges (16 atoms, 400 k-points, spin-polarised): 2.3 min on 16 vCPUs (Intel Xeon)."]}}